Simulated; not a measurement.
{"formula": "Ti4ON3", "space_group": "Pm-3m", "property": "dilute substitutional solute", "of": {"solute": "Ba", "on_the_site_of": "Ti"}, "method": {"name": "r²SCAN supercell, relaxed in a fixed cell and corrected for its strain", "program": "dft", "known_error": "In pure non-magnetic metals, plain r²SCAN missed 22 measured heats of solution by 0.13 eV on average and up to 0.5, 32 changes of volume by 0.6 Å³ and up to 3.8, with transition metals' the worst, and 18 bindings with a vacancy by 0.07 eV and up to 0.2, and all three heats at saturation were 0.3 to 0.7 eV too high; no compound was checked."}, "notes": ["One atom of Ba took the place of one of Ti in a supercell of 72 atoms that repeats every 9.5 Å, and the atoms were relaxed in the fixed cell. Each of two unlike sites was calculated.", "No site between the atoms was calculated. Each relaxation kept its starting symmetry, so a lower form with less would have been missed. Zero-point motion and the entropy of vibrations are left out.", "An element's sites are numbered in the order in which the structure lists them."], "caution": "Some of these results are doubtful; see the notes after them.", "structure": {"cell": {"a": 4.238}, "sites": [["Ti", "1a", 0, 0, 0], ["Ti", "3c", 0, 0.5, 0.5], ["O", "1b", 0.5, 0.5, 0.5], ["N", "3d", 0.5, 0, 0]], "relaxed_in": "r²SCAN", "starting_structure": "an ordered model of a disordered alloy, made by putting other elements into a structure from the Materials Project or the Crystallography Open Database and relaxing it with the learned potential PET-OMat"}, "values": {"replaces": "Ti", "site": ["Ti", "3c", 0, 0.5, 0.5], "heat_of_solution_from_its_element_eV": 5.85, "chemical_potential_of_the_replaced_atom_for_that_heat_from_its_element_eV": -1.0, "heat_of_solution_at_saturation_eV": 8.52, "change_of_volume_Å3_per_solute_atom": 18.8, "strongest_binding_with_a_neighbouring_vacancy_that_is_not_rare_at_that_chemical_potential_eV": 1.01, "that_vacancy_is_of": "N"}, "ground_state": {"method": "r²SCAN", "program": "dft", "energy_above_hull_meV_per_atom": 59, "magnetic_order": "none"}, "notes_on_the_results": {"notes": ["Its heat of solution on Ti2 is 5.85 eV, counted from bcc Ba (space group Im-3m). That is for the growth of the host that favours the solute most, with a chemical potential, counted from the element at 0 K, of −1.00 eV for Ti, in equilibrium with solid TiN from the Materials Project and solid Ti₂O₃ from the Materials Project. It would be 7.80 eV on Ti1. At saturation the heat on Ti2 is 8.52 eV, with chemical potentials, counted from the elements at 0 K, of −2.62 eV for Ba and −0.97 eV for Ti, in equilibrium with solid TiN from the Materials Project, solid Ti₆N₅ from Alexandria and solid Ba₂Ti₁₃O₂₂ from the Materials Project. That heat depends on how stable solid Ti₆N₅ really is, for which only a predicted structure was used. The higher that is, the less dissolves there. The other elements' sites weren't calculated, and may be cheaper. The host lies 59 meV per atom above its competing phases, which set the chemical potentials. Its own atoms' are on average that much higher, and one element's may be several times that, which would shift the heats.", "Relaxing moves the nearest atoms: 2 O by 0.27 Å outwards on average; 4 N by 0.29 Å outwards on average. By the cell's stress and the host's bulk modulus, each atom of Ba would swell the crystal by 18.8 Å³, or 197% of a mean atom's volume. For the fixed cell's strain, 0.29 eV has been taken off its energy there. For so large a misfit, larger cells changed the heats by up to 0.2 eV in our tests. No moment was put on the solute.", "Its binding energy with a vacancy of N at 2.12 Å is 1.01 eV, so they attract. There the Ba, which is on Ti2, moves 0.39 Å towards the empty site, which is 18% of the way. With other neighbours it is 0.26 eV for Ti2 at 3.00 Å, 0.21 eV for Ti1 at 3.00 Å and −0.10 eV for O at 2.12 Å. Each is counted from the solute and the vacancy in cells of their own, with every cell corrected for its strain. A lone vacancy takes −0.03 eV on O, 0.10 eV on N, 0.35 eV on Ti2 and 1.86 eV on Ti1, in the growth for which the heat of solution is given. A kind that takes over 0.3 eV more than the cheapest is rare, and its binding doesn't count."]}, "run_times": {"this_property": ["Choice of a supercell: 2 s on 16 vCPUs (Intel Xeon).", "r²SCAN single point, 23 runs: from 21 s (8 atoms, 1,944 k-points) to 6.6 min (71 atoms, 6×6×6 k-mesh) on 16 vCPUs (AMD EPYC), summing to 53 min.", "r²SCAN relaxation in a fixed cell, 20 runs (3×3×3 k-mesh): from 20 s (71 atoms, 6 steps) to 2.4 min (71 atoms, 10 steps) on 16 vCPUs (AMD EPYC), summing to 21 min.", "Together these used 20 vCPU-hours.", "Its runs, timed or not, include those on the perfect crystal, but not any shared ones behind its elements' energies and its competing phases."]}}